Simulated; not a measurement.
{"formula": "GdS2", "space_group": "P2_1/c", "property": "phonon spectrum", "method": {"name": "harmonic phonons by finite displacements in r²SCAN", "program": "The DFT code for the forces and phonopy 4.13 for the interpolation, with our own scripts for the force constants and sums", "known_error": "In our tests of r²SCAN on magnetic insulators, mostly with a U, the highest optical frequency at Γ, without any longitudinal shift, was typically 1% from the measured one and at worst 35% (17 crystals), and the entropy, which lacks the spins' part, up to 22% too low (4)."}, "notes": ["The force constants are from frozen waves at 8 distinct wavevectors, on a superlattice that is at least 7 Å across.", "The LO–TO splitting is from Born charges and ε∞ found by perturbation theory with PBEsol, on the crystal as relaxed in PBEsol, so the longitudinal modes and the highest frequency are less sure than the rest.", "On a superlattice under 10 Å across the displacements may be off by 5% or more, since it has few of the long waves on which they rest.", "The sums over the modes are given whether or not the crystal survives to each temperature, and leave out anharmonicity, thermal expansion and the spins' part.", "An instability between the calculated wavevectors could be missed, as could a weak one to a uniform strain.", "The Debye temperature is that of a Debye spectrum with the same mean frequency, and can lie far from the usual one, which rests on the sound waves.", "The dispersion's lines are in the reciprocal axes of the conventional cell, and run from Γ up to the wave that doubles the primitive cell. A point with * is interpolated, which is least sure for the lowest branches, and can make a real mode imaginary. At ζ = 0 the longitudinal modes have their shift for that direction. On a superlattice under 10 Å across, a low mode with * can be off by half or more, as one was in our test of HfVGe.", "Wavevectors q are in the reciprocal axes of the conventional cell.", "The remaining notes are on the crystal's structure and ground state.", "r²SCAN can choose the wrong magnetic order, or give one to a crystal that really has none."], "structure": {"cell": {"a": 7.956, "b": 3.952, "c": 7.915, "beta": 90.15}, "sites": [["Gd", "4e", 0.2243, 0.2112, 0.3706], ["S", "4e", 0.1321, 0.7377, 0.1257], ["S", "4e", 0.4967, 0.6584, 0.3906]], "relaxed_in": "r²SCAN", "starting_structure": "a calculated one from the Materials Project"}, "values": {"has_imaginary_modes": false, "highest_frequency_cm-1": 401, "optical_frequencies_at_gamma_cm-1": [66, 66, 76, 80, 81, 95, 118, 128, 142, 143, 145, 147, 159, 159, 181, 185, 201, 207, 220, 233, 241, 247, 258, 261, 266, 274, 277, 292, 298, 310, 313, 387, 401], "frequencies_at_zone_boundary_cm-1": {"q = (1/2, 0, 0)": [45, 47, 51, 51, 76, 77, 80, 87, 99, 110, 117, 124, 146, 147, 153, 159, 160, 178, 182, 199, 227, 228, 244, 252, 254, 267, 268, 272, 280, 288, 289, 300, 308, 309, 387, 401], "q = (0, 0, 1/2)": [50, 50, 54, 54, 74, 74, 92, 92, 111, 111, 128, 128, 143, 143, 164, 164, 170, 170, 201, 201, 209, 209, 245, 245, 251, 251, 274, 274, 285, 285, 295, 295, 314, 314, 391, 391], "q = (1/2, 0, 1/2)": [60, 60, 62, 62, 76, 76, 92, 92, 113, 113, 122, 122, 138, 138, 160, 160, 165, 165, 192, 192, 222, 222, 239, 239, 266, 266, 275, 275, 283, 283, 296, 296, 309, 309, 390, 390], "q = (1/2, 1/2, 0)": [73, 73, 83, 83, 86, 86, 97, 97, 112, 112, 136, 136, 148, 148, 169, 169, 175, 175, 205, 205, 216, 216, 242, 242, 248, 248, 260, 260, 267, 267, 290, 290, 307, 307, 385, 385], "q = (0, 1/2, 0)": [75, 75, 81, 81, 90, 90, 99, 99, 112, 112, 137, 137, 147, 147, 157, 157, 190, 190, 202, 202, 209, 209, 242, 242, 251, 251, 257, 257, 265, 265, 293, 293, 308, 308, 386, 386], "q = (1/2, 1/2, 1/2)": [77, 77, 82, 82, 87, 87, 94, 94, 120, 120, 130, 130, 141, 141, 171, 171, 179, 179, 212, 212, 214, 214, 243, 243, 244, 244, 256, 256, 280, 280, 282, 282, 305, 305, 386, 386], "q = (0, 1/2, 1/2)": [79, 79, 85, 85, 91, 91, 94, 94, 123, 123, 130, 130, 131, 131, 164, 164, 190, 190, 203, 203, 215, 215, 241, 241, 248, 248, 257, 257, 270, 270, 296, 296, 301, 301, 386, 386]}, "dispersion_cm-1": {"(ζ, 0, 0)": {"ζ = 0": [0, 0, 0, 66, 67, 77, 80, 81, 95, 119, 128, 143, 145, 147, 150, 159, 160, 181, 185, 207, 220, 233, 241, 247, 258, 261, 263, 265, 275, 281, 292, 298, 310, 313, 387, 401], "ζ = 1/4*": [26, 27, 54, 62, 63, 77, 81, 82, 89, 118, 126, 135, 144, 148, 150, 160, 160, 181, 182, 202, 225, 231, 245, 246, 256, 263, 267, 272, 275, 286, 291, 298, 309, 311, 387, 401], "ζ = 1/2": [45, 47, 51, 51, 76, 77, 80, 87, 99, 110, 117, 124, 146, 147, 153, 159, 160, 178, 182, 199, 227, 228, 244, 252, 254, 267, 268, 272, 280, 288, 289, 300, 308, 309, 387, 401]}, "(0, ζ, 0)": {"ζ = 0": [0, 0, 0, 66, 67, 77, 80, 83, 95, 118, 134, 142, 143, 146, 147, 159, 179, 181, 189, 201, 207, 232, 233, 247, 258, 261, 265, 266, 275, 277, 292, 301, 310, 313, 387, 401], "ζ = 1/4*": [44, 51, 67, 80, 83, 85, 87, 102, 120, 121, 128, 131, 135, 149, 149, 166, 172, 184, 199, 199, 200, 222, 238, 246, 248, 262, 265, 268, 274, 274, 284, 299, 307, 310, 384, 395], "ζ = 1/2": [75, 75, 81, 81, 90, 90, 99, 99, 112, 112, 137, 137, 147, 147, 157, 157, 190, 190, 202, 202, 209, 209, 242, 242, 251, 251, 257, 257, 265, 265, 293, 293, 308, 308, 386, 386]}, "(0, 0, ζ)": {"ζ = 0": [0, 0, 0, 66, 67, 77, 80, 81, 95, 126, 128, 143, 145, 147, 147, 159, 181, 181, 185, 206, 207, 220, 233, 241, 258, 261, 265, 273, 275, 278, 292, 298, 310, 313, 387, 401], "ζ = 1/4*": [26, 31, 48, 66, 69, 75, 79, 85, 99, 131, 133, 135, 140, 141, 151, 163, 174, 180, 192, 206, 207, 214, 238, 244, 255, 258, 264, 276, 278, 286, 291, 298, 311, 314, 387, 398], "ζ = 1/2": [50, 50, 54, 54, 74, 74, 92, 92, 111, 111, 128, 128, 143, 143, 164, 164, 170, 170, 201, 201, 209, 209, 245, 245, 251, 251, 274, 274, 285, 285, 295, 295, 314, 314, 391, 391]}}, "density_of_states": {"bin_width_cm-1": 25, "percent_of_modes": [0, 1, 7, 13, 7, 10, 7, 6, 8, 8, 12, 9, 6, 0, 0, 5, 0]}, "mean_frequency_cm-1": 193, "mean_frequency_by_element_cm-1": {"Gd": 104, "S": 237}, "debye_temperature_of_the_mean_frequency_K": 370, "widest_gap_cm-1": 69, "branch_groups": [{"branches": 34, "range_cm-1": [0, 314], "kinetic_energy_percent": {"S": 65, "Gd": 35}}, {"branches": 2, "range_cm-1": [383, 401], "kinetic_energy_percent": {"S": 100}}], "zero_point_energy_meV_per_atom": 35.9, "vibrational_free_energy_meV_per_atom": {"50 K": 35, "100 K": 32, "200 K": 15, "298 K": -12, "600 K": -139, "1000 K": -365}, "vibrational_entropy_J_per_K_mol_atoms": {"50 K": 3.1, "100 K": 10.0, "200 K": 22.3, "298 K": 31.1, "600 K": 47.8, "1000 K": 60.3}, "isochoric_heat_capacity_J_per_K_mol_atoms": {"50 K": 6.2, "100 K": 14.1, "200 K": 20.9, "298 K": 22.9, "600 K": 24.4, "1000 K": 24.7}, "isochoric_specific_heat_at_298_K_J_per_g_K": 0.311, "mean_on_site_force_constant_N_per_m": {"Gd": 119, "S": 117}, "rms_displacement_along_one_axis_at_298_K_Å": {"Gd": 0.083, "S": 0.087}, "rms_displacement_along_one_axis_at_0_K_Å": {"Gd": 0.035, "S": 0.051}, "rms_displacement_by_axis_at_298_K_Å": {"Gd": {"a": 0.085, "b": 0.081, "c": 0.082}, "S": {"a": 0.084, "b": 0.09, "c": 0.086}}}, "ground_state": {"method": "r²SCAN", "program": "dft", "energy_above_hull_meV_per_atom": 5, "magnetic_order": "antiferromagnetic"}, "notes_on_the_results": {"notes": ["The optical frequencies at Γ are without the shift of the longitudinal modes, which takes none above the highest.", "The zone's boundary is listed only where a wave doubles the cell. The softest mode there has 85% of its kinetic energy on Gd and 15% on S, and moves the atoms mostly along c.", "The forces are those of its calculated antiferromagnetic order at 0 K.", "The remaining notes are on the crystal's structure and ground state.", "At its size, the gap in r²SCAN is typically 20 to 40% too narrow, by our tests, and can be under half the real one."]}, "run_times": {"this_property": ["r²SCAN single point, 82 runs (spin-polarised): from 25 s (12 atoms, 256 k-points) to 2.7 min (24 atoms, 128 k-points) on 16 vCPUs, summing to 2.2 h.", "PBEsol single point, 3 runs (12 atoms, spin-polarised): from 19 s (40 k-points) to 61 s (160 k-points) on 4 vCPUs, summing to 1.7 min.", "PBEsol relaxation (12 atoms, 72 k-points, spin-polarised, 7 steps): 55 s on 4 vCPUs (Intel Xeon 6975P-C).", "PBEsol single point with band energies, 4 runs (12 atoms, 160 k-points, spin-polarised): from 32 s (bands at 12 k-points) to 2.3 min (bands at 167 k-points) on 4 vCPUs (Intel Xeon), summing to 4.9 min.", "PBEsol DFPT permittivity and Born charges with their ground state (12 atoms, 90 k-points, 360-point k-mesh for the field's response in a reduced basis, 1,440-point k-mesh for the sum of the electric susceptibility, spin-polarised): 11 min on 16 vCPUs (Intel Xeon).", "phonopy, phonon spectrum and thermal properties from given force constants (12 atoms): 5 s on 4 vCPUs (Intel Xeon).", "phonopy, phonon density of states from given force constants (12 atoms): 2 s on 4 vCPUs (Intel Xeon).", "phonopy, phonon dispersion from given force constants (12 atoms): 1 s on 4 vCPUs (Intel Xeon).", "Together these used 38 vCPU-hours."]}}